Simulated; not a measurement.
{"formula": "NbCr2B4", "space_group": "Immm", "property": "altermagnetism and spin splitting", "method": {"name": "r²SCAN", "program": "dft", "known_error": "Its classing of a given order agreed with a second analysis for all 137 antiferromagnets in our tests, so it is as sure as the calculated order and structure."}, "notes": ["In the calculated order, spins are opposed in half of the Cr–Cr pairs at 2.75 Å and in all at 3.02 Å. The real crystal's pattern can be another.", "The remaining notes are on the crystal's structure and ground state.", "r²SCAN puts the magnetic metals Cr, Fe and Co too low in energy beside many of their compounds, so one that has been made can seem unstable, most of all where that element is among its competing phases.", "r²SCAN can give a metal moments that are too large, or that the real one lacks, and can choose the wrong order."], "caution": "The crystal's structure or ground state is in some doubt; see the notes after the results.", "structure": {"cell": {"a": 3.019, "b": 3.167, "c": 13.182}, "sites": [["Nb", "2a", 0, 0, 0], ["Cr", "4j", 0.5, 0, 0.187], ["B", "4i", 0, 0, 0.4292], ["B", "4j", 0.5, 0, 0.3572]], "relaxed_in": "r²SCAN", "starting_structure": "a calculated one from the Alexandria database"}, "values": {"is_altermagnet": false, "largest_spin_moment_within_a_sphere_μB": 1.7}, "ground_state": {"method": "r²SCAN", "program": "dft", "energy_above_hull_meV_per_atom": 14, "magnetic_order": "antiferromagnetic"}, "notes_on_the_results": {"notes": ["It isn't an altermagnet, since a translation takes one spin's atoms to the other's, which makes the two spins' bands the same at every k-point. None of the orders that were searched is one.", "The remaining notes are on the crystal's structure and ground state.", "In its magnetic order, a distortion strains the crystal by up to 0.3%, which is averaged out in the structure that is given."]}}